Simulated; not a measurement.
{"material": "amorphous ZrO₂", "defect": "holes trapped by the film itself, singly and as a closed-shell pair", "method": "These results are calculated by density functional theory, in the hybrid HSE06 unless a key names another functional. The film is modelled by 6 periodic cells, with no surface, which were chosen from 12 for a low energy and a wide gap. First the learned potential PET-MAD-S 1.6 quenched them from the melt at about 70 K/ps, with springs to keep hot anions from pairing. r²SCAN then aged each by keeping whichever of over 100 local disturbances lowered it, and r²SCAN+rVV10 relaxed it to zero stress. Plain r²SCAN then relaxed its atoms once more. Each site is one cell, with the deepest trap that was found in it at each charge. A pair can lie elsewhere than a single carrier, or switch several bonds, so U needn't be one trap's. Our plane-wave PAW DFT code relaxed each charge at fixed volume and spin, first in r²SCAN (500 eV) from distorted starts and from the neighbouring charges' structures, and then in HSE06 (450 eV) from the best of those, at Γ. Spin–orbit coupling and zero-point motion are left out. Charged cells have Kumagai and Oba's correction, and vertical levels that of Gake et al., both in our own code, with the film's dielectric constants from perturbation theory in r²SCAN, at Γ in one to three of its cells.", "known_error": "In our tests, mostly on vacancies, H and main-group guests in oxides and nitrides, a site's thermodynamic level in HSE06 moved by 0.05 eV in VASP at the same structures (root mean square), by 0.2 in a cell four times as large, and by 0.2 with 60% more starts, which moved a mean of six sites by 0.1. Most hardly moved, and a few by 1 eV or more. Those starts moved HSE06's vertical levels by 0.4 eV, and formation energies in both HSE06 and r²SCAN by 0.2, apart from two sites in Si₃N₄. Where we compared them, HSE06's gaps of such cells lay from about 1.5 eV under measured ones (SiO₂ and AlN) to about 1 over (Nb₂O₅), so whether a level near an edge is in a real film's gap isn't settled.", "check_against_measurements": "In HSE06, eleven vertical levels in amorphous oxides were 0.9 eV from measured absorption, photoemission and detrapping energies (root mean square), which misses our bar of 0.6, though an absorption also has the attraction that these leave out. The error in a change was 1.2 eV, against 2.1 for predicting none. HSE06's thermodynamic levels in two silicate glasses failed against redox potentials in melts: under 80% of pairs were in order, and changes were worse than predicting none. A melt compensates each charge and these cells don't, and the errors follow the defect's charge, by about 1 eV for each unit.", "definitions": "A level is the Fermi level at which two relaxed charges are equal in energy, whatever barrier lies between them. A vertical level keeps the atoms of its first charge, and has no attraction between electron and hole. Each method's edges are its own highest filled and lowest empty levels of the same cell with nothing added. They can be tail states, and they and the film's own traps can lie on the miscoordinated atoms that a fast quench leaves. U is the level at which a charge gains an electron less that at which it loses one. A carrier counts as spread if under about half of it lies in a sphere of 15 atoms' volume. So small a cell can't hold a shallow, hydrogen-like state. A state with no unpaired electron is spin-restricted. Each method has its own state of each charge, which is the lowest that it found, except that one with a spread carrier has to be 0.7 eV lower to count. Charges that weren't tried can be lower, as the film itself can trap further carriers. A bond is any contact within 0.45 Å of the covalent radii's sum that no third atom bridges at over 80°. An atom's spin or share is that in its Voronoi cell.", "charges_tried": ["+2", "+1", "0"], "site": "3 of 6", "the_host_cells_atoms_by_number_of_bonds_in_r2scan": {"O": {"2": 2, "3": 44, "4": 26}, "Zr": {"5": 1, "6": 14, "7": 17, "8": 4}}, "structure_before_relaxing_made_from_the_r2scan_host": {"lattice_angstrom": [[10.934, -0.122, 0.162], [-0.114, 11.28, 0.072], [0.161, 0.07, 10.862]], "positions_angstrom": {"O1": [3.13, 9.31, 3.2], "O2": [2.6, 5.38, 9.8], "O3": [5.47, 4.79, 5.38], "O4": [10.8, 6.61, 10.31], "O5": [4.55, 7.03, 3.26], "O6": [2.62, 10.76, 8.12], "O7": [4.6, 0.75, 9.43], "O8": [3.43, 4.46, 2.07], "O9": [6.38, 7.21, 7.99], "O10": [10.29, 1.44, 11.53], "O11": [7.09, 6.42, 3.68], "O12": [6.81, 1.28, 4.74], "O13": [9.45, -0.11, 6.65], "O14": [0.7, 9.49, 3.93], "O15": [7.52, 9.7, 7.96], "O16": [8.4, 7.69, 9.93], "O17": [2.09, 2.19, 8.44], "O18": [2.09, 0.56, 2.9], "O19": [9.95, 2.79, 7.47], "O20": [8.09, 10.7, 4.19], "O21": [4.83, 9.09, 8.9], "O22": [7.8, 10.85, 10.19], "O23": [1.36, 7.56, 6.01], "O24": [4.35, 2.72, 0.36], "O25": [3.5, 4.63, 7.32], "O26": [9.49, 7.07, 3.08], "O27": [10.01, 9.75, 10.71], "O28": [7.24, 2.45, 10.12], "O29": [2.85, 8.97, 0.73], "O30": [9.56, 6.37, 6.43], "O31": [8.59, 5.69, 1.14], "O32": [11.3, 3.45, 9.98], "O33": [6.01, 9.33, 2.89], "O34": [0.92, 5.54, 1.14], "O35": [10.4, 11.09, 2.65], "O36": [4.42, 11.37, 4.52], "O37": [10.81, 5.21, 4.39], "O38": [1.76, 3.09, 3.58], "O39": [4.76, 0.81, 1.92], "O40": [8.69, 3.93, 5.16], "O41": [4.44, 7.04, 6.27], "O42": [0.84, 10.7, 6.16], "O43": [-0.87, 3.77, 2.12], "O44": [10.79, 1.36, 4.8], "O45": [3.03, 5.32, 4.55], "O46": [4.48, 3.01, 3.83], "O47": [6.97, 3.86, 3.37], "O48": [7.43, 1.69, 7.17], "O49": [7.08, 4.29, 7.31], "O50": [3.61, 6.7, 0.73], "O51": [1.58, 7.08, 3.39], "O52": [0.49, 8.33, 1.2], "O53": [8.52, -2.15, 1.88], "O54": [2.6, 1.38, 5.91], "O55": [9.32, 8.7, 5.12], "O56": [7.27, 0.68, 1.59], "O57": [3.28, 9.25, 5.98], "O58": [-0.09, 0.63, 8.6], "O59": [2.0, -0.06, 10.96], "O60": [5.85, 5.12, 1.22], "O61": [8.75, 4.98, 9.45], "O62": [4.89, 2.57, 6.55], "O63": [2.16, 8.43, 9.18], "O64": [5.61, 5.13, 9.49], "O65": [1.75, 2.48, 11.95], "O66": [5.15, 10.12, 0.27], "O67": [11.18, 5.35, 8.0], "O68": [6.61, 9.12, 5.47], "O69": [5.36, 10.92, 7.0], "O70": [6.27, 7.72, 11.27], "O71": [10.48, 8.63, 8.12], "O72": [1.26, 3.57, 6.27], "Zr73": [6.75, 3.14, 5.47], "Zr74": [9.7, 6.71, 8.46], "Zr75": [10.09, 10.6, 4.74], "Zr76": [8.11, 3.04, 8.47], "Zr77": [9.52, 7.8, 0.93], "Zr78": [0.22, 1.96, 2.57], "Zr79": [1.01, 1.56, 10.16], "Zr80": [1.61, 5.07, 3.0], "Zr81": [6.15, 0.06, 3.25], "Zr82": [8.96, -0.27, 1.03], "Zr83": [0.53, 1.47, 6.7], "Zr84": [10.26, 4.59, 0.39], "Zr85": [1.49, 9.95, 1.99], "Zr86": [1.77, 4.26, 8.33], "Zr87": [3.31, 3.48, 5.48], "Zr88": [4.24, 4.82, 10.97], "Zr89": [5.41, 5.53, 7.36], "Zr90": [6.99, 5.89, -0.26], "Zr91": [7.69, 8.39, 3.82], "Zr92": [8.64, 5.02, 3.35], "Zr93": [4.13, 0.97, 7.46], "Zr94": [3.44, 10.21, 9.93], "Zr95": [5.26, 5.06, 3.3], "Zr96": [5.36, 8.72, 6.94], "Zr97": [4.59, 8.38, 1.72], "Zr98": [3.38, 2.28, 2.22], "Zr99": [1.96, 7.23, 10.82], "Zr100": [10.34, 4.45, 6.24], "Zr101": [7.32, 11.15, 6.26], "Zr102": [2.62, 10.86, 4.73], "Zr103": [10.79, 7.36, 4.73], "Zr104": [9.37, 10.25, 8.75], "Zr105": [3.12, 7.51, 4.69], "Zr106": [1.57, 9.12, 7.35], "Zr107": [6.62, 9.15, 9.83], "Zr108": [5.93, 1.19, 10.98]}}, "gap_in_hse06_ev": 5.15, "gap_in_r2scan_ev": 3.99, "levels": [{"charges": "+2/+1", "above_valence_edge_in_hse06_ev": 1.74, "below_conduction_edge_in_hse06_ev": 3.41, "above_valence_edge_in_r2scan_ev": 0.72}, {"charges": "+1/0", "above_valence_edge_in_hse06_ev": 1.04, "below_conduction_edge_in_hse06_ev": 4.1, "above_valence_edge_in_r2scan_ev": 0.34}, {"charges": "+2/0", "above_valence_edge_in_hse06_ev": 1.39, "below_conduction_edge_in_hse06_ev": 3.76, "above_valence_edge_in_r2scan_ev": 0.53}], "vertical_levels": [{"from_charge": "+1", "to_charge": "0", "above_valence_edge_in_hse06_ev": 2.66, "below_conduction_edge_in_hse06_ev": 2.48}], "u_by_charge_in_hse06_ev": {"+1": -0.69}, "states_in_hse06": [{"charge": "+2", "unpaired_electrons": 0, "carriers": "bound", "lowest_of_the_charges_tried_at_fermi_levels": "below 1.39 eV", "correction_included_in_hse06_ev": 0.29, "new_bonds_between_anions": ["O1–O36 at 1.44 Å"], "trapped_pairs": [{"what": "two holes, in a new bond", "mainly_on": [{"atom": "O1", "bonds": "O at 1.44, Zr at 2.24, Zr at 2.47, Zr at 2.50, Zr at 2.61 Å"}, {"atom": "O36", "bonds": "O at 1.44, Zr at 2.08, Zr at 2.19 Å"}]}], "unpaired_electrons_tried_in_either_method": [0], "starts": {"HSE06": 2, "r²SCAN": 11}, "largest_force_ev_per_angstrom": 0.01, "relaxed_positions_of_atoms_that_moved_over_0.15_angstrom": {"O1": [3.48, 9.53, 3.41], "O12": [6.43, 1.17, 4.72], "O14": [0.85, 9.65, 3.95], "O29": [2.87, 9.02, 0.92], "O33": [6.15, 9.25, 2.79], "O36": [4.28, 10.52, 4.08], "O48": [7.45, 1.74, 7.01], "O69": [5.26, 10.95, 6.87], "Zr81": [6.25, -0.02, 3.12], "Zr85": [1.4, 10.09, 1.93], "Zr102": [2.38, 10.88, 4.82]}}, {"charge": "+1", "unpaired_electrons": 1, "carriers": "bound", "correction_included_in_hse06_ev": 0.07, "atoms_with_most_spin": [{"atom": "O36", "spin": 0.79, "bonds": "Zr at 2.04, Zr at 2.11 Å"}, {"atom": "O1", "spin": 0.14, "bonds": "Zr at 2.18, Zr at 2.23, Zr at 2.35, Zr at 2.36 Å"}], "other_minima": [{"uncorrected_energy_over_this_in_hse06_ev": 0.17, "unpaired_electrons": 1}, {"uncorrected_energy_over_this_in_hse06_ev": 0.53, "unpaired_electrons": 1}], "unpaired_electrons_tried_in_either_method": [1], "starts": {"HSE06": 6, "r²SCAN": 9}, "largest_force_ev_per_angstrom": 0.023, "relaxed_positions_of_atoms_that_moved_over_0.15_angstrom": {"O12": [6.57, 1.23, 4.73], "O36": [4.44, 11.03, 4.4], "Zr81": [6.27, 0.04, 3.15], "Zr102": [2.44, 10.83, 4.77]}}, {"charge": "0", "unpaired_electrons": 0, "lowest_of_the_charges_tried_at_fermi_levels": "above 1.39 eV", "unpaired_electrons_tried_in_either_method": [0], "starts": {"HSE06": 2, "r²SCAN": 3}, "largest_force_ev_per_angstrom": 0.011}]}